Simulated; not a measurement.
{"formula": "TlSrSeI", "space_group": "R3m", "property": "spin–orbit splittings at the band edges", "method": {"name": "r²SCAN with spin–orbit coupling", "program": "dft", "known_error": "In our tests on 11 semiconductors with no atom heavier than tellurium, r²SCAN's split-off energies were typically 5% under the measured ones (in Carrier and Wei, arXiv:cond-mat/0403409), while its gaps are usually too narrow, and its spin splittings have had only one test against measurement (Sakano et al., arXiv:1205.3005)."}, "notes": ["The bands, and so the gap, were made self-consistent with spin–orbit coupling, with no atom moved.", "Coordinates of k are in the reciprocal axes of the conventional cell.", "The remaining notes are on the crystal's structure and ground state.", "Without spin–orbit coupling, the gap in r²SCAN+rVV10 of a halide of Tl or Pb is typically about 10% too narrow.", "With spin–orbit coupling a gap in r²SCAN+rVV10 is usually too narrow, so it needn't be nearer the real one than the gap without."], "values": {"r²SCAN_gap_without_the_coupling_eV": 2.81, "r²SCAN_gap_with_the_coupling_eV": 2.56, "valence_top_at": "near k = (0.01, 0.01, 1.5)", "conduction_bottom_at": "near k = (0.44, 0.12, 0.5)", "valence_spin_splitting_meV": 20, "valence_spin_splitting_coefficient_α_eV_Å": 0.35, "conduction_spin_splitting_meV": 250, "conduction_spin_splitting_coefficient_α_eV_Å": 0.74}, "structure": {"cell": {"a": 4.498, "c": 24.977}, "sites": [["Tl", "3a", 0, 0, 0], ["Sr", "3a", 0, 0, 0.1963], ["Se", "3a", 0, 0, 0.5935], ["I", "3a", 0, 0, 0.7792]], "relaxed_in": "r²SCAN+rVV10", "starting_structure": "a calculated one from the Alexandria database"}, "ground_state": {"method": "r²SCAN+rVV10", "program": "dft", "energy_above_hull_meV_per_atom": 66, "magnetic_order": "none"}, "notes_on_the_results": {"notes": ["Without the coupling, the valence edge at the zone-boundary point k = (0, 0, 1.5) has three levels within 713 meV. With it, the second pair of levels there lies 610 meV lower than the first, and the third 1.01 eV lower. The closest fit to one threefold level has a split-off energy of 516 meV. That doesn't count as a value, since levels so far apart may be unrelated, and fit by chance.", "Without the coupling, the conduction edge isn't a threefold level that lies clear of the other bands, so it gets no split-off energy.", "Spins at the valence edge: the band's two branches lie 20 meV apart. The edge lies 0.029 Å⁻¹ from the zone-boundary point k = (0, 0, 1.5), where time reversal makes them meet, and 5.9 meV higher than the band there. Near that point they part by 2αk, with a linear coefficient α of 0.35 eV Å across [0 0 1] and next to nothing along it. The spins circle round the point at right angles to k, in Rashba's pattern. Their component along any one axis makes up at most 50% of their squared length, with each direction of k weighted by its splitting squared. Rashba's pattern makes up 100% of the spins' squared length, with the same weights.", "Spins at the conduction edge: the band's two branches lie 248 meV apart. The edge lies 0.175 Å⁻¹ from the zone-boundary point k = (0.5, 0, 0.5), where time reversal makes them meet, and 57 meV lower than the band there. Near that point they part by 2αk, with a linear coefficient α of 0.74 eV Å along [0 1 0], 0.41 roughly along [2 1 0], and next to nothing at right angles to both. The spins mix Rashba's pattern with Dresselhaus's. Their component along any one axis makes up at most 76% of their squared length, with each direction of k weighted by its splitting squared. The points that are equivalent to it, or nearly, have other axes, and over them all the share is 68%. Rashba's pattern makes up 38% of the spins' squared length, with the same weights."]}, "run_times": {"this_property": ["r²SCAN single point, 2 runs (4 atoms): 3 s (64 k-points) and 8 s (338 k-points) on 4 vCPUs (Intel Xeon).", "r²SCAN single point with band energies, 2 runs (4 atoms, 64 k-points): 4 s (bands at 8 k-points) and 10 s (bands at 51 k-points) on 4 vCPUs (Intel Xeon).", "r²SCAN+SOC single point with band energies (4 atoms, 64 k-points, with a search for the band edges over many further k-points): 11 s on 16 vCPUs (Intel Xeon).", "Together these used 4.6 vCPU-minutes."]}}